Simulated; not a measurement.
{"property": "the formation energy and dipole of a step, from a vicinal face", "crystal": "Al₃Sc, in the L1₂ structure", "terrace": "(111)", "step": "the B step (close-packed, with a triangular microfacet)", "vicinal_face": "(221)", "PBEsol_sizes_ang": {"terraces' width": 8.32, "step's period": 5.76, "step's height": 2.35}, "series": ["The B step (close-packed, with a triangular microfacet) on Al₃Sc(111), by the terraces' width", "The B step (close-packed, with a triangular microfacet) between (111) terraces, on the (221) faces of L1₂ crystals, by the crystal"], "method": "Plane-wave PAW DFT in VASP 6.6.1, in r²SCAN+rVV10, PBEsol, RPBE and LDA, with the datasets Al and Sc_sv (made for PBE), a cutoff of 400 eV and 0.3 eV of first-order Methfessel–Paxton smearing, from which the energies are extrapolated to none. In rVV10, b is 11.95. PBEsol relaxed the atoms, keeping their symmetry, until no force passed 0.009 eV/Å, with rough real-space projectors and 55 k-points in the whole zone. Each method's energy is a single point on that structure, stretched to the method's own bulk lattice, on 80 k-points in PBEsol and as dense a mesh in the others. Each slab's energy includes a small correction for the truncation of its Ewald sum. The runs have no spin. There is no spin–orbit, zero-point or thermal term. No reconstruction was tried, though some real faces and edges have one.", "definitions": "A vicinal face is a regular staircase of terraces and steps, each one layer high. The step's energy is the face's energy less that of its terraces, for each period or length of step, so it includes the steps' interaction at this spacing. The terraces' part is read from a straight line through the energies of relaxed flat slabs of 3 to 11 layers, whose single points have 400 k-points, at as many Al atoms for the area projected on the terrace. That fit, and the mean that gives the terrace's work function, weight the thicker slabs more. The edge can end at different rows of atoms, and 2 such endings are given, from the lowest in PBEsol up. No edge with partly filled rows or swapped atoms was tried. An edge with more or less Sc has an energy that depends on the chemical potentials. It's given midway between the limits that the pure elements set at 0 K, and at each limit, though other compounds may narrow that range. The dipole is the fall in the work function from the flat terrace's, times the face's area for each period of step and the vacuum's permittivity, and is positive with its positive end outward. Each slab was cut from the bulk crystal with a centre of inversion, so that its two faces are alike, and no atom is held. Lengths are in Å, and atoms are listed from the outermost in. Neighbours are those within 3.46 Å as cut. An atom's move and the mean change in its distances to them are from the slab as cut. Its d centre is the mean energy of its filled d states, relative to the Fermi level.", "known_errors": "This method missed our check against 13 measured step energies, some of which are free energies at high temperature. r²SCAN+rVV10's median error was 17% (PBEsol 11%, LDA 14%, RPBE 41%), within our mark of 20%, but only 61% of clearly different pairs came in the right order, where we asked for 80%. Its eight values on Cu, Ag, Pt and Pb were all within 20%, and two on TiN(100) within 31%. On Nb(110) it was five times the measured value, whose surface probably held oxygen. Its dipoles were 28% under the measured one on Cu(111), and 76% under on Pt(111). In PBEsol tests, steps' energies on Cu(111), Cu(100), Ru(0001), Mo(110) and Ir(111) stayed within ±1.5% in slabs 16 to 24 Å thick. Al's were up to 17% higher at 18 Å than at 24 Å with a denser k-mesh and wider smearing, and their dipoles were up to 3.5 times as large, or of the other sign. From 24 to 36 Å, four of Al's then stayed within ±3%, though their dipoles still moved by 10 to 28%. One on Ir(110) varied by ±9% from 18 to 30 Å, one on Pb(100) by ±10% from 18 to 24 Å, and one on Pb(111) by ±13% from 18 to 36 Å. On wide terraces of Cu and Ag, a k-mesh 1.7 times as dense each way moved them by 1 to 3%. Relaxing in each method moved those on Cu, Ru, Mo and TiN(100) by at most 0.5%. None of 13 steps found a lower structure when shaken in a cell twice as long.", "endings": [{"ending": "the first, in which the atom with fewest neighbours is Sc, with 7, and each period has 0.33 more Sc atoms than the crystal and its terraces would have", "step_energy_meV_per_period": {"r²SCAN+rVV10": 603, "PBEsol": 626, "RPBE": 536, "LDA": 665}, "step_energy_meV_per_ang": {"r²SCAN+rVV10": 104.5, "PBEsol": 108.7, "RPBE": 91.6, "LDA": 116.5}, "agreement": "The methods agree on its sign, and their range is 21% of their mean.", "step_energy_at_the_Al-rich_limit_meV_per_period": {"r²SCAN+rVV10": 928, "PBEsol": 940, "RPBE": 826, "LDA": 997}, "step_energy_at_the_Sc-rich_limit_meV_per_period": {"r²SCAN+rVV10": 277, "PBEsol": 312, "RPBE": 246, "LDA": 333}, "changes_in_PBEsol's_energy_per_period_in_numerical_checks": {"a slab about 13 Å thick in place of 18": "+43 meV (7%)", "a k-mesh about 1.25 times as coarse each way": "+2 meV (0%)", "the two flat slabs of the nearest thicknesses in place of the line through all": "+10 meV (2%)"}, "trial_with_spin": "In r²SCAN+rVV10, on the relaxation's k-mesh and begun with 1 μB on each transition-metal atom, the thinner slab kept no moment over 0.05 μB.", "vicinal_face's_surface_energy_J_per_m2": {"r²SCAN+rVV10": 1.666, "PBEsol": 1.574, "RPBE": 1.262, "LDA": 1.658}, "vicinal_face's_work_function_eV": {"r²SCAN+rVV10": 4.04, "PBEsol": 3.96, "RPBE": 3.81, "LDA": 4.12}, "step_dipole_debye_per_period": {"r²SCAN+rVV10": 0.532, "PBEsol": 0.53, "RPBE": 0.533, "LDA": 0.499}, "change_in_PBEsol's_dipole_on_the_thinner_slab": "-0.030 debye (6%)", "in_PBEsol": {"missing_neighbours_per_period_beyond_the_terraces'": 4.0, "fall_in_the_step's_energy_by_relaxation_meV_per_period": -11, "slab": {"face": "(221)", "atoms": {"Al": 37, "Sc": 13}, "thickness_in_the_terrace's_layers": 7.4, "cell_ang": [[5.761, 0.0, 0.0], [2.881, 8.642, 0.0], [0.0, 0.0, 28.3]], "upper_face's_atoms_that_lack_neighbours": ["Al at 5.76 2.72 22.35; 7 neighbours; moved by +0.00 -0.16 +0.05; bonds -0.3%", "Sc at 2.88 2.89 22.30; 7 neighbours; moved by +0.00 +0.01 +0.00; bonds -0.7%; d centre -1.25 eV", "Al at 1.47 0.45 21.72; 9 neighbours; moved by +0.03 -0.03 +0.10; bonds +0.3%", "Al at 4.29 0.45 21.72; 9 neighbours; moved by -0.03 -0.03 +0.10; bonds +0.3%", "Al at 5.76 6.75 21.08; 9 neighbours; moved by +0.00 +0.03 +0.14; bonds +0.3%", "Sc at 2.88 6.71 20.95; 9 neighbours; moved by +0.00 -0.02 +0.01; bonds -0.2%; d centre -1.45 eV", "Al at 1.41 4.33 20.37; 11 neighbours; moved by -0.03 +0.01 +0.11; bonds +0.8%", "Al at 4.35 4.33 20.37; 11 neighbours; moved by +0.03 +0.01 +0.11; bonds +0.8%"]}}}, {"ending": "the second, in which the atom with fewest neighbours is Al, with 7, and each period has 0.33 fewer Sc atoms than the crystal and its terraces would have", "step_energy_meV_per_period": {"r²SCAN+rVV10": 647, "PBEsol": 629, "RPBE": 588, "LDA": 593}, "step_energy_meV_per_ang": {"r²SCAN+rVV10": 112.0, "PBEsol": 109.2, "RPBE": 100.6, "LDA": 103.9}, "agreement": "The methods agree on its sign, and their range is 9% of their mean.", "step_energy_at_the_Al-rich_limit_meV_per_period": {"r²SCAN+rVV10": 321, "PBEsol": 316, "RPBE": 299, "LDA": 261}, "step_energy_at_the_Sc-rich_limit_meV_per_period": {"r²SCAN+rVV10": 972, "PBEsol": 943, "RPBE": 878, "LDA": 925}, "changes_in_PBEsol's_energy_per_period_in_numerical_checks": {"a slab about 13 Å thick in place of 18": "+20 meV (3%)", "a k-mesh about 1.25 times as coarse each way": "+3 meV (1%)", "the two flat slabs of the nearest thicknesses in place of the line through all": "+8 meV (1%)"}, "trial_with_spin": "In r²SCAN+rVV10, on the relaxation's k-mesh and begun with 1 μB on each transition-metal atom, the thinner slab kept no moment over 0.05 μB.", "vicinal_face's_surface_energy_J_per_m2": {"r²SCAN+rVV10": 1.68, "PBEsol": 1.575, "RPBE": 1.278, "LDA": 1.634}, "vicinal_face's_work_function_eV": {"r²SCAN+rVV10": 4.22, "PBEsol": 4.16, "RPBE": 4.03, "LDA": 4.29}, "step_dipole_debye_per_period": {"r²SCAN+rVV10": 0.297, "PBEsol": 0.271, "RPBE": 0.235, "LDA": 0.283}, "change_in_PBEsol's_dipole_on_the_thinner_slab": "-0.015 debye (5%)", "in_PBEsol": {"missing_neighbours_per_period_beyond_the_terraces'": 4.0, "fall_in_the_step's_energy_by_relaxation_meV_per_period": 123, "slab": {"face": "(221)", "atoms": {"Al": 38, "Sc": 12}, "thickness_in_the_terrace's_layers": 7.6, "cell_ang": [[5.761, 0.0, 0.0], [2.881, 8.642, 0.0], [0.0, 0.0, 28.3]], "upper_face's_atoms_that_lack_neighbours": ["Al at 5.81 2.80 22.21; 7 neighbours; moved by +0.05 -0.08 -0.08; bonds -2.0%", "Al at 2.83 2.80 22.21; 7 neighbours; moved by -0.05 -0.08 -0.08; bonds -2.0%", "Al at 1.44 0.45 21.81; 9 neighbours; moved by +0.00 -0.03 +0.19; bonds +0.9%", "Sc at 4.32 0.49 21.57; 9 neighbours; moved by +0.00 +0.01 -0.05; bonds -1.0%; d centre -1.44 eV", "Al at 5.76 6.70 21.11; 9 neighbours; moved by +0.00 -0.02 +0.17; bonds +1.1%", "Al at 2.88 6.70 21.11; 9 neighbours; moved by +0.00 -0.02 +0.17; bonds +1.1%", "Al at 1.44 4.38 20.46; 11 neighbours; moved by +0.00 +0.06 +0.20; bonds +0.4%", "Sc at 4.32 4.33 20.23; 11 neighbours; moved by +0.00 +0.01 -0.03; bonds +0.1%; d centre -1.59 eV"]}}}], "terrace's_surface_energy_J_per_m2": {"r²SCAN+rVV10": 1.53, "PBEsol": 1.426, "RPBE": 1.137, "LDA": 1.496}, "terrace's_work_function_eV": {"r²SCAN+rVV10": 4.44, "PBEsol": 4.37, "RPBE": 4.2, "LDA": 4.51}, "crystal's_formation_energy_eV_per_formula_unit": {"r²SCAN+rVV10": -1.95, "PBEsol": -1.88, "RPBE": -1.74, "LDA": -1.99}, "bulk_lattices_ang": {"r²SCAN+rVV10": {"a": 4.08}, "PBEsol": {"a": 4.074}, "RPBE": {"a": 4.137}, "LDA": {"a": 4.038}}, "run_times": ["r²SCAN+rVV10 fit of a bulk lattice, in VASP, 3 runs (1 to 4 atoms): 104 to 1,347 s each on 16 vCPUs (AMD EPYC).", "PBEsol fit of a bulk lattice, in VASP, 3 runs (1 to 4 atoms): 15 to 608 s each on 16 vCPUs (AMD EPYC, Intel Xeon).", "RPBE fit of a bulk lattice, in VASP, 3 runs (1 to 4 atoms): 18 to 323 s each on 16 vCPUs (AMD EPYC, Intel Xeon).", "LDA fit of a bulk lattice, in VASP, 3 runs (1 to 4 atoms): 18 to 414 s each on 16 vCPUs (AMD EPYC, Intel Xeon).", "PBEsol relaxation of a slab, in VASP, 8 runs (32 to 50 atoms): 366 to 2,547 s each on 32 vCPUs (AMD EPYC, Intel Xeon).", "r²SCAN+rVV10 single point of a slab, in VASP, 8 runs (32 to 50 atoms): 506 to 1,972 s each on 32 vCPUs (AMD EPYC).", "PBEsol relaxation of a slab, in VASP, 5 runs (12 to 28 atoms): 111 to 849 s each on 16 vCPUs (AMD EPYC).", "r²SCAN+rVV10 single point of a slab, in VASP, 6 runs (12 to 28 atoms): 437 to 1,338 s each on 16 vCPUs (AMD EPYC, Intel Xeon).", "PBEsol single point of a slab, in VASP, 10 runs (32 to 50 atoms): 387 to 1,161 s each on 32 vCPUs (AMD EPYC, Intel Xeon).", "PBEsol single point of a slab, in VASP, 5 runs (12 to 28 atoms): 149 to 682 s each on 16 vCPUs (AMD EPYC, Intel Xeon).", "RPBE single point of a slab, in VASP, 6 runs (32 to 50 atoms): 352 to 1,218 s each on 32 vCPUs (AMD EPYC, Intel Xeon).", "RPBE single point of a slab, in VASP, 7 runs (12 to 28 atoms): 129 to 521 s each on 16 vCPUs (AMD EPYC, Intel Xeon).", "LDA single point of a slab, in VASP, 6 runs (32 to 50 atoms): 416 to 915 s each on 32 vCPUs (AMD EPYC, Intel Xeon).", "LDA single point of a slab, in VASP, 5 runs (12 to 28 atoms): 105 to 408 s each on 16 vCPUs (AMD EPYC)."]}